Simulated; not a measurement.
{"material": "amorphous SiO₂/largely crystalline HfO₂ with an oxide layer of 75% Ta and 25% Mg", "family": "dipole layers between amorphous silica and largely crystalline hafnia", "design": {"dopant": "Mg", "codopant": "Ta", "share": 75}, "added_cations_1e14_per_cm2": {"Mg": 1.81, "Ta": 5.44}, "method": "Learned potentials made this structure. NEP89 quenched the two films, and PET-MAD relaxed them, and then, with every mass set to 25 u, melted the middle of the stack at 5000 K, held it at 3200 K for 4.5 ps, cooled it to 1400 K in 9 ps and then to 100 K, and relaxed it. r²SCAN at 500 eV (PAW, Γ point, dipole correction) then relaxed it for up to 12 steps, towards 0.12 eV/Å. Atoms tagged 0 stayed where the potentials put them, and those tagged 2 moved as one body. The undoped stacks' and crystalline oxides' values were calculated beforehand in the DFT code, with the same PAW files. A threshold shift is the vacuum step of a blank, which is the same stack with a layer of HfO₂, less this stack's.", "check_against_measurements": "This method missed its check: for six elements, differences between mean shifts were 0.32 V off, where 0.25 was allowed and predicting no change gives 0.44. That supports a large change's direction, and not its size. The other quantities are unchecked.", "limits": "There is no silicon channel, gate metal or fixed charge, and the layer was put at the interface by hand. The potentials have no explicit long-range electrostatics. PET-MAD's energies favour large dipoles more than r²SCAN's do, so it probably exaggerates differences between layers. The slab's free faces can set its gap. The melt's height is fixed by an assumed volume for each oxide, which the added thickness mostly repeats.", "note": "This is one small glass. Its step scatters from glass to glass by 0.6 to 1.2 V, depending on the layer, so only the mean of many is a prediction. A state's shares are as the DFT code divides it among the atoms, and another division would give other shares.", "zero_of_the_shifts": "The blank only adds HfO₂ to HfO₂, which should shift nothing, yet its vacuum step lies 0.26 ± 0.05 V from that of the stack with no layer, for an unknown cause. So the zero of these shifts is unsure by about that much, and those from the blank were mostly more negative than the measured ones. This layer's mean shift is negative from the blank and positive from the stack with no layer, so the calculation doesn't show which way it moves a threshold.", "threshold_shift_of_all_cells_V": {"mean": -0.148, "standard_error": 0.067, "cells": 127, "mean_from_the_stack_with_no_layer": 0.116}, "r2SCAN": {"vacuum_step_hafnia_less_silica_eV": -0.953, "slab_gap_eV": 3.842, "highest_filled_state_shares": {"Si": 0.01, "O": 0.95, "Hf": 0.02, "Ta": 0.02, "Mg": 0.01}, "lowest_empty_state_shares": {"Si": 0.01, "O": 0.38, "Hf": 0.03, "Ta": 0.59, "Mg": 0.0}, "threshold_shift_V": -0.88, "largest_force_left_eV_per_angstrom": 0.059, "dopants": {"Mg": {"effective_coordination_number": 4.72, "oxygen_bond_angstrom": 2.036, "share_of_its_oxygens_on_Si": 0.38, "share_of_its_oxygens_on_Hf": 0.38}, "Ta": {"effective_coordination_number": 4.87, "oxygen_bond_angstrom": 1.936, "share_of_its_oxygens_on_Si": 0.38, "share_of_its_oxygens_on_Hf": 0.38}}, "Si_O_Si_bridges": 43, "oxygens_on_one_Si": 10, "O_O_bonds": 0}, "structure_from_the_learned_potentials": {"cell_angstrom": [10.5, 10.5, 30.0], "elements": "Si O O O O Si O Si O O O O O O O O Si O O O O Si Si O Si Si Si Si O O O O O O O O O Si O O O Si Si O O O Si O Si Si Si Si O O Si O O O O O O O Si Si O O Si Si O Si O O Hf O O O Hf O O Hf O Hf Hf Hf O O O Hf Hf Hf O O O O O O O O O O O Hf O Hf Hf O O O Hf Hf O Hf O Hf O O O O O Hf Hf O O O O O Hf O O O O Hf Hf O Hf O O O O O O O Hf Hf O O O O O O Ta O O O O O O O O Ta O Ta Mg Ta O Mg Ta Ta O", "tags": "1111100110011010000000000111011101111111110010011001101101101011000000012121111111212112121212121221222211211111112122222122211122122111222212221111111111111111111111111", "positions_angstrom": [[1.596, 9.372, 11.698], [5.967, 3.618, 11.349], [8.399, 9.801, 13.414], [2.723, 9.265, 16.983], [4.06, 0.317, 10.527], [8.188, 0.898, 7.122], [1.486, 5.811, 5.474], [3.533, 1.017, 11.889], [10.29, 6.149, 12.004], [5.612, 6.841, 7.47], [10.018, 4.666, 8.733], [8.426, 3.39, 10.487], [9.049, 6.934, 14.101], [2.063, 1.444, 8.093], [8.704, 9.189, 10.734], [3.98, 1.221, 6.145], [5.26, 0.381, 6.716], [0.76, 6.857, 7.789], [5.217, 0.581, 8.316], [10.128, 4.132, 6.226], [8.543, 2.496, 7.449], [6.962, 6.324, 8.269], [1.515, 7.2, 6.383], [6.756, 0.891, 6.31], [4.861, 9.972, 9.424], [1.348, 6.198, 11.58], [9.672, 2.421, 10.892], [8.213, 0.02, 14.899], [9.312, 0.175, 6.148], [2.542, 2.305, 11.687], [7.778, 5.503, 11.986], [2.07, 4.98, 12.407], [3.102, 7.544, 6.596], [1.91, 7.753, 11.712], [4.768, 1.641, 12.719], [0.136, 9.432, 12.464], [6.233, 9.397, 10.062], [1.906, 3.651, 15.638], [1.399, 10.175, 10.284], [10.45, 1.781, 9.594], [6.702, 5.424, 9.615], [5.607, 3.055, 12.841], [1.259, 4.335, 6.187], [4.125, 8.691, 8.731], [1.561, 5.786, 10.038], [7.865, 5.227, 7.403], [2.407, 1.551, 6.463], [8.907, 9.505, 15.91], [9.033, 5.75, 12.969], [0.943, 5.465, 8.61], [9.067, 4.085, 7.482], [7.712, 9.166, 9.443], [2.685, 10.253, 12.538], [0.387, 9.993, 8.012], [9.166, 10.054, 12.018], [8.88, 1.485, 14.971], [1.448, 0.438, 5.767], [6.949, 2.749, 13.645], [4.777, 4.242, 13.604], [7.754, 7.709, 8.701], [0.179, 3.23, 11.874], [8.077, 10.421, 8.468], [7.235, 4.48, 10.836], [1.663, 3.387, 12.547], [0.643, 8.482, 5.83], [5.111, 9.277, 6.391], [0.287, 9.986, 6.389], [4.492, 8.036, 7.274], [2.027, 2.975, 5.729], [0.948, 0.635, 9.014], [1.867, 4.512, 7.69], [1.71, 2.445, 16.789], [8.405, 9.663, 22.988], [3.17, 0.923, 18.848], [4.525, 9.656, 24.474], [5.956, 2.5, 20.396], [9.909, 0.896, 20.42], [0.765, 0.038, 17.876], [6.63, 4.647, 15.479], [2.193, 6.12, 19.156], [8.636, 9.666, 20.925], [4.989, 7.81, 20.466], [0.571, 0.902, 24.085], [2.224, 9.511, 19.128], [7.29, 0.914, 22.705], [8.682, 6.235, 20.62], [6.608, 0.204, 15.086], [5.822, 0.909, 24.099], [7.422, 6.034, 18.864], [3.162, 6.147, 22.994], [3.459, 6.155, 20.836], [1.716, 9.649, 24.512], [5.995, 6.056, 20.61], [4.525, 6.151, 24.476], [2.56, 6.496, 17.187], [1.717, 6.146, 24.513], [8.958, 8.383, 18.798], [6.97, 6.163, 24.526], [1.72, 2.648, 24.512], [0.698, 6.148, 20.656], [4.575, 4.407, 22.511], [0.573, 7.9, 24.089], [4.571, 0.904, 22.513], [0.572, 4.399, 24.088], [2.243, 2.828, 18.976], [3.46, 4.087, 15.938], [4.528, 2.659, 24.468], [3.503, 4.389, 18.907], [7.403, 2.676, 18.948], [10.099, 7.898, 20.394], [0.991, 4.48, 18.819], [4.672, 0.861, 20.364], [5.929, 0.607, 18.555], [10.074, 4.399, 20.344], [9.818, 0.914, 22.501], [3.416, 2.631, 20.804], [9.822, 7.908, 22.506], [4.575, 7.899, 22.516], [9.775, 9.663, 24.459], [5.822, 4.409, 24.1], [8.408, 6.163, 22.994], [6.237, 4.373, 18.759], [7.293, 7.911, 22.708], [6.971, 2.66, 24.521], [6.968, 9.66, 24.518], [8.553, 0.88, 18.904], [4.895, 4.369, 20.366], [0.683, 9.782, 20.487], [2.044, 0.899, 22.697], [9.776, 6.157, 24.467], [8.683, 2.625, 20.865], [8.406, 2.664, 22.99], [3.161, 9.65, 22.995], [5.29, 9.187, 16.808], [7.403, 9.636, 19.292], [4.154, 6.922, 14.932], [9.82, 4.411, 22.505], [2.048, 7.898, 22.704], [7.292, 4.416, 22.71], [2.044, 4.399, 22.699], [0.692, 2.442, 20.208], [9.778, 2.659, 24.461], [5.824, 7.906, 24.103], [3.16, 2.651, 22.99], [3.691, 7.927, 18.923], [9.145, 4.549, 14.075], [0.906, 4.881, 15.742], [8.688, 4.26, 18.952], [5.934, 9.704, 20.705], [8.46, 6.275, 17.122], [1.929, 0.397, 16.375], [0.996, 10.231, 15.019], [9.153, 3.897, 16.432], [6.456, 7.878, 18.986], [9.129, 1.122, 11.697], [3.86, 0.979, 15.981], [0.154, 7.407, 15.988], [1.78, 2.996, 14.129], [3.402, 9.667, 20.841], [4.86, 5.176, 15.308], [1.019, 7.864, 18.856], [3.981, 7.59, 16.773], [10.134, 8.77, 17.301], [7.902, 3.113, 15.352], [6.871, 2.231, 16.832], [10.148, 8.648, 14.499], [5.534, 0.504, 16.596], [9.677, 5.802, 15.767], [5.248, 6.222, 17.077]]}, "structure_after_r2SCAN": {"cell_angstrom": [10.5, 10.5, 30.0], "elements": "Si O O O O Si O Si O O O O O O O O Si O O O O Si Si O Si Si Si Si O O O O O O O O O Si O O O Si Si O O O Si O Si Si Si Si O O Si O O O O O O O Si Si O O Si Si O Si O O Hf O O O Hf O O Hf O Hf Hf Hf O O O Hf Hf Hf O O O O O O O O O O O Hf O Hf Hf O O O Hf Hf O Hf O Hf O O O O O Hf Hf O O O O O Hf O O O O Hf Hf O Hf O O O O O O O Hf Hf O O O O O O Ta O O O O O O O O Ta O Ta Mg Ta O Mg Ta Ta O", "tags": "1111100110011010000000000111011101111111110010011001101101101011000000012121111111212112121212121221222211211111112122222122211122122111222212221111111111111111111111111", "positions_angstrom": [[1.561, 9.377, 11.698], [5.888, 3.616, 11.288], [8.239, 9.727, 13.247], [2.644, 9.108, 16.867], [4.06, 0.312, 10.526], [8.188, 0.898, 7.122], [1.486, 5.811, 5.474], [3.485, 1.026, 11.86], [10.248, 6.142, 11.975], [5.612, 6.841, 7.47], [10.018, 4.666, 8.733], [8.355, 3.357, 10.417], [8.935, 6.885, 14.042], [2.063, 1.444, 8.093], [8.745, 9.155, 10.662], [3.98, 1.221, 6.145], [5.26, 0.381, 6.716], [0.76, 6.857, 7.789], [5.217, 0.581, 8.316], [10.128, 4.132, 6.226], [8.543, 2.496, 7.449], [6.962, 6.324, 8.269], [1.515, 7.2, 6.383], [6.756, 0.891, 6.31], [4.861, 9.972, 9.424], [1.311, 6.196, 11.573], [9.613, 2.405, 10.829], [8.045, -0.137, 14.757], [9.312, 0.175, 6.148], [2.489, 2.3, 11.593], [7.729, 5.475, 11.92], [2.017, 4.958, 12.385], [3.102, 7.544, 6.596], [1.864, 7.754, 11.726], [4.684, 1.68, 12.717], [0.09, 9.451, 12.432], [6.238, 9.402, 10.056], [1.784, 3.539, 15.542], [1.398, 10.181, 10.278], [10.418, 1.772, 9.547], [6.653, 5.414, 9.581], [5.544, 3.077, 12.788], [1.259, 4.335, 6.187], [4.125, 8.691, 8.731], [1.556, 5.798, 10.033], [7.865, 5.227, 7.403], [2.407, 1.551, 6.463], [8.778, 9.347, 15.727], [8.974, 5.714, 12.912], [0.943, 5.465, 8.61], [9.067, 4.085, 7.482], [7.708, 9.163, 9.425], [2.655, 10.263, 12.523], [0.387, 9.993, 8.012], [9.124, 10.04, 11.95], [8.722, 1.326, 14.86], [1.448, 0.438, 5.767], [6.902, 2.762, 13.553], [4.732, 4.278, 13.554], [7.754, 7.709, 8.701], [0.12, 3.238, 11.786], [8.077, 10.421, 8.468], [7.176, 4.453, 10.784], [1.599, 3.365, 12.465], [0.643, 8.482, 5.83], [5.111, 9.277, 6.391], [0.287, 9.986, 6.389], [4.492, 8.036, 7.274], [2.027, 2.975, 5.729], [0.948, 0.635, 9.014], [1.867, 4.512, 7.69], [1.535, 2.304, 16.644], [7.949, 9.462, 22.86], [2.805, 0.744, 18.699], [4.068, 9.455, 24.346], [5.529, 2.318, 20.477], [9.496, 0.673, 20.313], [0.55, -0.174, 17.675], [6.49, 4.462, 15.552], [1.808, 5.898, 19.047], [8.179, 9.456, 20.791], [4.705, 7.546, 20.408], [0.114, 0.7, 23.957], [1.884, 9.317, 19.039], [6.834, 0.713, 22.577], [8.298, 6.033, 20.433], [6.439, 0.005, 14.979], [5.366, 0.708, 23.97], [6.912, 5.703, 18.546], [2.706, 5.946, 22.866], [3.061, 5.961, 20.699], [1.259, 9.448, 24.384], [5.607, 5.73, 20.44], [4.068, 5.949, 24.348], [2.501, 6.354, 17.133], [1.26, 5.945, 24.385], [8.656, 8.338, 18.628], [6.513, 5.961, 24.398], [1.263, 2.446, 24.384], [0.304, 5.965, 20.529], [4.118, 4.205, 22.383], [0.116, 7.698, 23.961], [4.114, 0.703, 22.385], [0.115, 4.198, 23.96], [1.801, 2.619, 18.869], [3.345, 3.966, 15.844], [4.071, 2.457, 24.34], [3.061, 4.166, 18.776], [6.976, 2.412, 18.992], [9.666, 7.697, 20.237], [0.562, 4.312, 18.691], [4.263, 0.683, 20.26], [5.61, 0.691, 18.508], [9.606, 4.268, 20.194], [9.361, 0.712, 22.373], [2.946, 2.432, 20.676], [9.366, 7.706, 22.378], [4.118, 7.697, 22.388], [9.318, 9.461, 24.331], [5.365, 4.208, 23.972], [7.951, 5.961, 22.866], [5.738, 3.989, 18.591], [6.836, 7.709, 22.58], [6.514, 2.459, 24.392], [6.511, 9.459, 24.39], [8.205, 0.677, 18.771], [4.453, 4.109, 20.249], [0.273, 9.595, 20.319], [1.587, 0.698, 22.569], [9.32, 5.956, 24.339], [8.231, 2.428, 20.738], [7.949, 2.462, 22.862], [2.704, 9.449, 22.867], [5.336, 9.117, 17.021], [6.994, 9.438, 19.092], [4.163, 6.871, 14.994], [9.363, 4.21, 22.377], [1.592, 7.696, 22.576], [6.836, 4.215, 22.582], [1.588, 4.197, 22.571], [0.228, 2.242, 20.05], [9.322, 2.458, 24.333], [5.367, 7.705, 23.975], [2.704, 2.449, 22.862], [3.458, 7.831, 18.879], [9.072, 4.496, 13.996], [0.806, 4.778, 15.668], [8.216, 4.043, 18.797], [5.495, 9.522, 20.494], [8.287, 6.123, 17.022], [1.808, 0.251, 16.287], [0.944, 10.087, 14.894], [9.064, 3.762, 16.33], [6.258, 7.592, 19.06], [9.085, 1.108, 11.639], [3.737, 0.829, 15.874], [0.043, 7.28, 15.929], [1.687, 2.91, 14.026], [2.948, 9.55, 20.756], [4.759, 5.073, 15.306], [0.71, 7.667, 18.732], [3.877, 7.51, 16.826], [9.876, 8.628, 17.193], [7.8, 2.955, 15.305], [6.727, 2.017, 16.688], [10.102, 8.538, 14.427], [5.412, 0.421, 16.509], [9.55, 5.692, 15.696], [5.228, 6.128, 17.151]]}, "run_times": ["melt and quench of 2 cells with the learned potential PET-MAD, 64 runs (169 atoms): 2,224 to 4,476 s each on 4 vCPUs (AMD EPYC, Intel Xeon).", "r²SCAN relaxation, 128 runs (169 atoms): 119 to 1,225 s each on 16 vCPUs (AMD EPYC, Intel Xeon).", "HSE06 single point, 4 runs (169 atoms): 440 to 830 s each on 16 vCPUs (AMD EPYC, Intel Xeon)."]}